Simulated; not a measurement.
{"about": "The threshold displacement energy is the least kinetic energy that one atom of a crystal has to be given for a defect to be left behind. It decides which ions and electrons damage the crystal in plasma etching, ion implantation and electron microscopy, and it depends strongly on the direction of the kick.", "case": "Ga, bonded to 4 P, in GaP (zinc blende structure), kicked in one direction (random direction 4, along [0.34 0.92 −1], 49° from pointing at a bonded neighbour)", "series": ["Displacing Ga, bonded to 4 P, in GaP (zinc blende structure), as the kick's direction (indexed in cubic axes) changes", "Displacing an atom A, bonded to 4 X, in crystals AX of the zinc blende structure, with the kick's direction fixed (random direction 4, along [0.34 0.92 −1], 49° from pointing at a bonded neighbour), as the crystal changes"], "method": "Born–Oppenheimer molecular dynamics in r²SCAN, in VASP (plane waves to 300 eV, the PAW files Ga, P, one mean-value k-point, no spin, and Gaussian smearing of 0.1 eV), in a cell of 144 atoms at the lattice constants of r²SCAN. One atom of the relaxed crystal is given the kick, and our own velocity Verlet integrator moves the atoms on VASP's forces. Friction on the half of the atoms that lie farthest from the kick stands in for the rest of the crystal. A trajectory ends once every atom is back on a site of its own element, though not necessarily its first one, or once the damage has stopped changing. What is left is then relaxed, and counts as damage if an atom is still out of place and the cell lies over 0.5 eV above the perfect one. The kick is raised in strides of 20%, or more while no atom gets far, and the first stride that leaves damage is halved. Where an atom first went over 1.8 bonds and came back, at under two thirds of the threshold, the kicks 9.5% on either side are tried too.", "limits": "The nuclei are classical and start at rest, with no thermal or zero-point motion, which would blur the threshold. The electrons stay in their lowest state without spin, so excited states and doping play no part. The cell as a whole is neutral, though a vacancy and an interstitial in it can take opposite charges. Damage counts as lasting if it's still there at the end, however small the barrier to its healing, so much of it may not survive at room temperature. A stronger kick doesn't always leave more damage, and a narrow window of damage can be missed between the kicks that were tried, or below them.", "tests_of_the_method": "The cell's size, the friction and the rules for ending a trajectory were tested without DFT, on 180 thresholds in eight classical models of Si, diamond, SiC, GaN, CdTe, quartz and MgO, against longer runs in cells of about 4,000 atoms with no friction, and with the damage relaxed in both. Of the thresholds for any damage, 60% were the same and 86% within 20%, but 8% differed by over a factor of 1.5, and those for a vacancy and an interstitial did about as well. In the same models a search in steps of 9.5% found a lower window of damage in a tenth of the cases, a median 30% lower. The PAW files' errors at short range are from two free atoms' energy in r²SCAN, in VASP at 400 eV, less that with all electrons, in PySCF. Of 24 relaxed vacancy–interstitial pairs that were drawn at random (in Al2O3, AlN, GaAs, Ge, MgO, Si3N4, SiC, SiGe, SiO2), and run for 0.5 ps at about 250 K, 24 lasted. ", "lab_check": "In tetrahedral semiconductors this method passed its check against measurements. It sets r²SCAN's least threshold for a vacancy and an interstitial, over 10 to 16 directions, against one study's least threshold for each atom, as measured by irradiation with electrons: Si in Si, 10.4 against 12.9 eV (−19%, Loferski and Rappaport, Phys. Rev. 111, 432 (1958)); Ge in Ge, 9.52 against 14.5 eV (−34%, Loferski and Rappaport, Phys. Rev. 111, 432 (1958)); C in diamond, 31.1 against 35 eV (−11%, Phys. Rev. B 14, 3690 (1976)); C in SiC (3C), 18 against 21 eV (−14%, Limoge, C. R. Physique 9, 370 (2008)); As in GaAs, 10.4 against 10 eV (+4%, Barry et al., IEEE Trans. Nucl. Sci. 37, 1726 (1990)); P in InP, 10.4 against 8 eV (+30%, Massarani and Bourgoin, Phys. Rev. B 34, 2470 (1986)); Ga in GaN, 23.7 against 19 eV (+25%, IEEE Trans. Nucl. Sci. (2002)). The median error is 19%, against a pass mark of 25%. Of the 13 pairs whose measured values differ by a factor of 1.5 or more, 11 are in the right order, against a mark of 80%, and the error in their log ratios is 32% of those ratios' size, against a mark of 50%. Our rule for an empty site was changed after InP's first results had been seen. That is 7 of the 14 atoms that were planned, and the rest were left out for their cost and their little use in chips. Indium in InP wasn't among them, as its two measurements disagree (3 to 4 eV, and 6.7), but our 10.4 eV is at least 55% over both, and with 6.7 the pairs' order would just miss its mark. Our damage may be among any element and has to last only a picosecond or less, whereas a measurement is put down to one element, and sees only defects that last far longer.", "crystal_in_r²SCAN": {"name": "GaP (zinc blende structure)", "axes_in_which_directions_are_indexed_Å": {"a": [5.467, 0.0, 0.0], "b": [0.0, 5.467, 0.0], "c": [0.0, 0.0, 5.467]}, "volume_per_atom_Å³": 20.42, "masses_Da": {"Ga": 69.72, "P": 30.97}, "shortest_distance_between_the_supercell's_images_Å": 15.9, "the_struck_atom's_bonds_Å": {"P": [2.37, 2.37, 2.37, 2.37]}, "the_struck_atom's_Bader_charge": 0.8, "mean_Bader_charges": {"Ga": 0.8, "P": -0.8}}, "direction": {"name": "random direction 4, along [0.34 0.92 −1], 49° from pointing at a bonded neighbour", "unit_vector": [0.245, 0.656, -0.714], "atoms_near_its_line": [{"element": "P", "ahead_Å": 0.25, "aside_Å": 2.35}, {"element": "P", "ahead_Å": 0.41, "aside_Å": 2.33}, {"element": "P", "ahead_Å": 1.54, "aside_Å": 1.8}, {"element": "Ga", "ahead_Å": 3.74, "aside_Å": 0.96}, {"element": "P", "ahead_Å": 4.0, "aside_Å": 2.13}, {"element": "P", "ahead_Å": 4.16, "aside_Å": 1.8}]}, "threshold_displacement_energy_in_r²SCAN": {"for_any_lasting_damage": {"eV": 11.4, "between_eV": [10.9, 11.9]}, "for_a_vacancy_and_an_interstitial": {"eV": 11.4, "between_eV": [10.9, 11.9]}, "about": "Each is the middle of the two kicks that it lies between. The second needs an empty site: one that is left over when as many sites as possible are each given an atom of their own, within 0.8 of their shortest bond, or 0.65 for an atom of another element that has a nearer site. The second is usually sought up to three times the first, or 153 eV. The first also counts switched bonds and swapped atoms, if they cost over 0.5 eV. Either counts damage among any of the crystal's elements, and not only the struck one."}, "kicks_tried_in_r²SCAN": [{"kick_eV": 6.91, "outcome": "no damage: the crystal healed", "farthest_move_of_the_struck_atom_Å": 2.25, "most_kinetic_energy_of_another_atom_eV": 1.5, "fs": 277, "steps": 63, "drift_in_energy_as_percent_of_the_kick": 0.5}, {"kick_eV": 8.29, "outcome": "no damage: the crystal healed", "farthest_move_of_the_struck_atom_Å": 2.55, "most_kinetic_energy_of_another_atom_eV": 1.9, "fs": 304, "steps": 71, "drift_in_energy_as_percent_of_the_kick": 0.7}, {"kick_eV": 9.95, "outcome": "no damage: the crystal healed", "farthest_move_of_the_struck_atom_Å": 2.94, "most_kinetic_energy_of_another_atom_eV": 2.3, "fs": 454, "steps": 105, "drift_in_energy_as_percent_of_the_kick": 1.0}, {"kick_eV": 10.9, "outcome": "no damage: the crystal healed", "farthest_move_of_the_struck_atom_Å": 3.23, "most_kinetic_energy_of_another_atom_eV": 2.7, "fs": 464, "steps": 113, "drift_in_energy_as_percent_of_the_kick": -0.3}, {"kick_eV": 11.9, "outcome": "damage (empty sites: 1 Ga; atoms between sites or sharing one: 1 Ga)", "farthest_move_of_the_struck_atom_Å": 4.58, "most_kinetic_energy_of_another_atom_eV": 0.9, "stored_energy_eV": 6.43, "fs": 434, "steps": 96, "drift_in_energy_as_percent_of_the_kick": -0.5}], "course_of_the_weakest_damaging_kick_in_r²SCAN": {"kick_eV": 11.9, "columns": ["fs", "the struck atom's distance from its site, Å", "its kinetic energy, eV", "the cell's potential energy, eV"], "rows": [[6.95, 0.4, 11.21, 0.68], [8.97, 0.51, 10.83, 1.04], [13.13, 0.73, 9.93, 1.81], [17.47, 0.95, 9.02, 2.42], [26.79, 1.39, 7.54, 3.3], [39.83, 1.94, 5.44, 5.34], [59.97, 2.57, 2.57, 7.44], [89.34, 3.11, 0.97, 8.58], [131.08, 3.53, 0.19, 9.22], [193.69, 3.77, 0.03, 9.52], [292.82, 3.81, 0.01, 9.21], [433.7, 4.58, 0.15, 8.32]], "highest_potential_energy": {"eV": 9.52, "as_percent_of_the_kick": 80, "fs": 193.7, "the_struck_atom's_distance_from_its_site_Å": 3.77}, "most_kinetic_energy_of_another_atom": {"element": "P", "eV": 0.86, "fs": 26.8}, "closest_approaches_Å": {"Ga–Ga": 2.18, "Ga–P": 2.01, "P–P": 3.2}, "error_of_the_PAW_files_for_two_free_atoms_that_close_as_percent_of_the_kick": {"Ga–Ga": 0.0}}, "what_it_leaves_in_r²SCAN": {"kick_eV": 11.9, "the_struck_atom_ends": "between sites, 4.6 Å from its start", "empty_sites": [{"element": "Ga", "from_the_struck_atom's_site_Å": 0.0}], "atoms_out_of_place": 1, "those_atoms": [{"atom": "the struck Ga (number 0)", "moved_Å": 4.59, "nearest_site": "P", "from_that_site_Å": 2.32, "from_the_nearest_empty_site_or_its_periodic_image_Å": 4.59, "neighbours_Å": [["P", 2.36], ["P", 2.36], ["P", 2.36], ["P", 2.44], ["Ga", 2.92], ["Ga", 2.92], ["Ga", 2.92], ["Ga", 2.94]]}], "atoms_that_took_a_like_atom's_site": 0, "stored_energy_eV": 6.43, "stored_as_percent_of_the_kick": 54}, "energies_by_method": {"about": "Single points in VASP, without spin, on the r²SCAN structures from the kick of 11.9 eV, each less the perfect cell's energy in the same method. They show how far the methods agree on the energies behind the threshold, and aren't thresholds themselves.", "potential_energy_of_its_highest_frame": {"r²SCAN": {"eV": 9.52}, "PBEsol": {"eV": 8.41, "percent_over_r²SCAN": -11.7}, "RPBE": {"eV": 8.57, "percent_over_r²SCAN": -10.0}, "HSE06": {"eV": 9.6, "percent_over_r²SCAN": 0.9}, "with_other_settings": {"r²SCAN on four k-points": {"eV": 9.52, "percent_over_r²SCAN": 0.1}}, "the_methods_agree_on_its_sign": true}, "energy_stored_in_the_relaxed_damage": {"r²SCAN": {"eV": 6.43}, "PBEsol": {"eV": 5.56, "percent_over_r²SCAN": -13.4}, "RPBE": {"eV": 5.65, "percent_over_r²SCAN": -12.1}, "HSE06": {"eV": 6.54, "percent_over_r²SCAN": 1.8}, "with_other_settings": {"r²SCAN on four k-points": {"eV": 6.45, "percent_over_r²SCAN": 0.3}}, "the_methods_agree_on_its_sign": true}, "spin": "In r²SCAN, a start from parallel moments on the atoms around the damage finds no lower state with spin."}, "projectiles_from_r²SCAN's_threshold_for_any_damage": {"about": "The least energy with which each could hand a free atom of this element 11.4 eV, in one head-on collision. These aren't a real ion's thresholds: it loses energy on its way in and pushes on several atoms at once, but in a compound can hand on more by way of another element's atom.", "ions_eV": {"H": 203.0, "He": 55.5, "B": 24.5, "F": 16.9, "Ar": 12.3, "As": 11.4, "Xe": 12.6}, "electron_keV": 284.0}, "structures": {"about": "Lengths are in Å, positions are Cartesian, and atoms are counted from 0.", "primitive_cell": {"symbols": ["Ga", "P"], "cell": [[0.0, 2.7334, 2.7334], [2.7334, 0.0, 2.7334], [2.7334, 2.7334, 0.0]], "positions": [[5.4668, 5.4668, 5.4668], [1.3667, 1.3667, 1.3667]]}, "struck_atom_of_the_primitive_cell": 0, "supercell_in_primitive_vectors": [[-5, 2, 2], [-2, 5, -1], [2, 1, -5]], "struck_atom_of_the_supercell": {"number": 0, "starts_at": [19.134, -5.467, 2.733]}, "supercell_after_the_kick_of_11.9_eV": {"symbols": ["Ga", "P", "Ga", "P", "Ga", "P", "Ga", "P", "Ga", "P", "Ga", "P", "Ga", "P", "Ga", "P", "Ga", "P", "Ga", "P", "Ga", "P", "Ga", "P", "Ga", "P", "Ga", "P", "Ga", "P", "Ga", "P", "Ga", "P", "Ga", "P", "Ga", "P", "Ga", "P", "Ga", "P", "Ga", "P", "Ga", "P", "Ga", "P", "Ga", "P", "Ga", "P", "Ga", "P", "Ga", "P", "Ga", "P", "Ga", "P", "Ga", "P", "Ga", "P", "Ga", "P", "Ga", "P", "Ga", "P", "Ga", "P", "Ga", "P", "Ga", "P", "Ga", "P", "Ga", "P", "Ga", "P", "Ga", "P", "Ga", "P", "Ga", "P", "Ga", "P", "Ga", "P", "Ga", "P", "Ga", "P", "Ga", "P", "Ga", "P", "Ga", "P", "Ga", "P", "Ga", "P", "Ga", "P", "Ga", "P", "Ga", "P", "Ga", "P", "Ga", "P", "Ga", "P", "Ga", "P", "Ga", "P", "Ga", "P", "Ga", "P", "Ga", "P", "Ga", "P", "Ga", "P", "Ga", "P", "Ga", "P", "Ga", "P", "Ga", "P", "Ga", "P", "Ga", "P"], "cell": [[10.9336, -8.2002, -8.2002], [10.9336, -8.2002, 8.2002], [-10.9336, -8.2002, 8.2002]], "positions": [[21.78, -2.82, 0.09], [15.04, -9.56, -1.35], [19.07, -8.13, 5.4], [15.04, -12.3, 1.36], [19.13, -10.93, 8.19], [15.04, -15.05, 4.1], [21.84, -8.18, 8.18], [17.77, -12.3, 4.1], [19.14, -13.67, 10.94], [15.04, -17.78, 6.83], [13.66, -2.73, 0.0], [9.57, -6.84, -4.09], [13.7, -5.46, 2.73], [9.56, -9.58, -1.37], [16.44, -2.81, 2.66], [12.3, -6.83, -1.35], [13.74, -8.14, 5.41], [9.56, -12.3, 1.36], [16.47, -5.54, 5.39], [12.3, -9.57, 1.36], [13.79, -10.97, 8.24], [9.57, -15.05, 4.1], [16.42, -8.21, 8.19], [12.32, -12.33, 4.07], [19.13, -5.47, 8.17], [15.04, -9.58, 4.1], [13.72, -13.78, 11.05], [9.56, -17.77, 6.85], [16.42, -10.94, 10.95], [12.33, -15.07, 6.81], [19.12, -8.21, 10.93], [15.06, -12.33, 6.82], [13.64, -16.4, 13.67], [9.56, -20.49, 9.57], [10.93, -2.74, 2.73], [6.83, -6.85, -1.37], [8.19, -8.19, 5.46], [4.11, -12.3, 1.37], [10.94, -5.45, 5.46], [6.83, -9.57, 1.36], [13.69, -2.75, 5.45], [9.57, -6.83, 1.36], [7.93, -11.0, 8.26], [4.11, -15.03, 4.12], [10.9, -8.07, 8.24], [6.82, -12.29, 4.1], [13.68, -5.45, 8.2], [9.55, -9.55, 4.07], [16.42, -2.76, 8.18], [12.29, -6.83, 4.1], [10.88, -10.99, 11.21], [6.82, -15.05, 6.89], [13.68, -8.19, 10.95], [9.54, -12.34, 6.83], [16.4, -5.47, 10.93], [12.26, -9.61, 6.88], [10.86, -13.59, 13.62], [6.83, -17.74, 9.58], [13.67, -10.93, 13.71], [9.41, -14.91, 9.73], [5.46, -5.47, 5.48], [1.35, -9.57, 1.38], [8.21, -2.73, 5.48], [4.1, -6.85, 1.36], [10.93, -0.04, 5.47], [6.84, -4.1, 1.37], [5.43, -8.2, 8.2], [1.36, -12.29, 4.11], [8.19, -5.44, 8.21], [4.08, -9.56, 4.1], [10.94, -2.73, 8.2], [6.83, -6.83, 4.1], [8.09, -8.15, 11.04], [4.1, -12.31, 6.85], [10.92, -5.44, 10.95], [6.8, -9.54, 6.81], [13.66, -2.73, 10.93], [9.54, -6.81, 6.82], [8.27, -11.01, 13.62], [4.12, -15.03, 9.58], [10.93, -8.2, 13.71], [6.95, -12.46, 9.73], [13.67, -5.46, 13.68], [9.54, -9.56, 9.6], [10.94, -10.93, 16.39], [6.95, -14.92, 12.19], [5.47, 0.0, 5.49], [1.37, -4.13, 1.4], [8.09, 2.62, 5.41], [4.13, -1.35, 1.39], [2.72, -5.46, 8.2], [-1.37, -9.54, 4.1], [5.48, -2.71, 8.23], [1.31, -6.85, 4.12], [8.27, 0.05, 8.28], [4.1, -4.09, 4.11], [2.73, -8.21, 10.93], [-1.36, -12.3, 6.83], [5.46, -5.46, 10.94], [1.35, -9.57, 6.84], [8.2, -2.7, 10.94], [4.08, -6.83, 6.83], [10.86, 0.04, 10.86], [6.83, -4.09, 6.84], [5.47, -8.22, 13.66], [1.37, -12.31, 9.57], [8.19, -5.46, 13.68], [4.1, -9.58, 9.58], [10.91, -2.71, 13.65], [6.82, -6.83, 9.56], [8.21, -8.21, 16.4], [4.12, -12.31, 12.3], [10.94, -5.46, 16.4], [6.82, -9.62, 12.32], [8.19, -10.95, 19.11], [4.1, -15.03, 15.05], [5.43, 5.47, 5.47], [1.39, 1.39, 1.4], [2.75, 0.02, 8.22], [-1.52, -4.26, 3.98], [5.51, 2.81, 8.28], [1.4, -1.34, 4.14], [-0.01, -5.48, 10.91], [-4.08, -9.56, 6.83], [2.74, -2.73, 10.92], [-1.38, -6.83, 6.81], [5.54, 0.07, 11.01], [1.35, -4.11, 6.83], [2.74, -5.48, 13.66], [-1.37, -9.57, 9.56], [5.49, -2.72, 13.67], [1.36, -6.84, 9.56], [2.73, -8.24, 16.4], [-1.37, -12.3, 12.3], [5.49, -5.48, 16.41], [1.37, -9.58, 12.3], [5.47, -8.22, 19.14], [1.37, -12.3, 15.03], [0.01, 0.0, 10.91], [-4.1, -4.12, 6.81], [-0.03, -2.77, 13.54], [-4.1, -6.83, 9.57], [-0.06, -5.74, 16.46], [-4.1, -9.57, 12.32]]}}, "run_times": ["r²SCAN relaxation of the crystal's own cell in VASP (2 atoms): 31 s on 16 vCPUs (AMD EPYC).", "r²SCAN relaxation in VASP (144 atoms): 185 s on 32 vCPUs (AMD EPYC).", "a leg of a r²SCAN trajectory in VASP, 5 runs (144 atoms): 1,460 to 3,514 s each on 32 vCPUs (AMD EPYC, Intel Xeon).", "r²SCAN relaxation after a trajectory, in VASP (144 atoms): 213 s on 32 vCPUs (Intel Xeon).", "single points in VASP (r²SCAN, PBEsol, RPBE), 3 runs (144 atoms): 117 to 158 s each on 32 vCPUs (AMD EPYC, Intel Xeon).", "single point in VASP (r²SCAN), 4 runs (144 atoms): 172 to 734 s each on 32 vCPUs (AMD EPYC, Intel Xeon).", "single points in VASP (r²SCAN, HSE06), 3 runs (144 atoms): 1,044 to 1,661 s each on 32 vCPUs (AMD EPYC, Intel Xeon).", "r²SCAN single point in VASP, with Bader's charges by critic2 (144 atoms): 121 s on 32 vCPUs (AMD EPYC)."]}